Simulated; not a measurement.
{"formula": "Co2Sn3", "space_group": "C2/c", "property": "plasma frequency and Fermi velocity", "method": {"name": "r²SCAN", "program": "The DFT code and BoltzTraP2 26.3.1", "known_error": "In our tests on 28 metals, its plasma frequencies missed the measured ones by 13% in the median and were mostly too high, most of all in the magnets Fe and FeSn, at 1.7 and 2.6 times the measured."}, "notes": ["BoltzTraP2 interpolated the bands from 1162 irreducible k-points. The sums over the Fermi surface are at 300 K, without spin–orbit coupling. The plasma frequency is Drude's, unscreened. All electrons are taken to have one mean free path λ, which isn't calculated. Correlations that make electrons heavier are left out.", "These are the figures of the magnetic order that is given, and can change much with that order.", "The remaining notes are on the crystal's structure and ground state.", "r²SCAN puts the magnetic metals Cr, Fe and Co too low in energy beside many of their compounds, so one that has been made can seem unstable, most of all where that element is among its competing phases. r²SCAN puts grey tin, the reference for Sn, about 0.1 eV per atom too far below white tin, the metal (against the real difference in Mehl et al., arXiv:2010.07168). So a metal's formation energy can be about 0.1 eV too high for each Sn atom, as our fit to measured intermetallics also finds, with a wide scatter. That changes its energy above the hull only where elemental Sn is a competing phase.", "r²SCAN can give a metal moments that are too large, or that the real one lacks, and can choose the wrong order."], "values": {"plasma_frequency_eV": 1.67, "rms_fermi_velocity_1e5_m_per_s": 2.51, "resistivity_times_mean_free_path_1e-16_ohm_m2": 49.8, "lowest_plasma_frequency_eV": 1.18, "highest_plasma_frequency_eV": 1.98, "resistivity_times_mean_free_path_along_best_axis_1e-16_ohm_m2": 39.6, "resistivity_times_mean_free_path_along_worst_axis_1e-16_ohm_m2": 91.9}, "structure": {"cell": {"a": 11.416, "b": 5.625, "c": 7.057, "beta": 123.09}, "sites": [["Co", "8f", 0.0679, 0.2378, 0.4893], ["Sn", "4e", 0, 0.614, 0.25], ["Sn", "8f", 0.1842, 0.095, 0.2754]], "relaxed_in": "r²SCAN", "starting_structure": "a calculated one from the Alexandria database"}, "ground_state": {"method": "r²SCAN", "program": "dft", "energy_above_hull_meV_per_atom": 138, "magnetic_order": "antiferromagnetic"}, "notes_on_the_results": {"notes": ["The plasma frequency is 1.98 eV at 9° from the normal to the bc plane, 1.75 along b and 1.18 at 9° from c, with a root mean square of 1.67. On their own k-mesh, these sums have 0.32 states per eV and atom at the Fermi level.", "The resistivity times λ is 39.6 × 10⁻¹⁶ Ω m² at 15° from the normal to the bc plane, 41.5 along b and 91.9 at 15° from c, with a harmonic mean of 49.8."]}, "run_times": {"this_property": ["r²SCAN single point with band energies, 10 runs (20 atoms, 240 k-points, spin-polarised): from 58 s (bands at 60 k-points) to 2.6 min (bands at 320 k-points) on 16 vCPUs (AMD EPYC), summing to 18 min.", "BoltzTraP2, band interpolation and Boltzmann transport, 4 runs (20 atoms, 16 bands): from 4 s (162 irreducible k-points) to 15 s (1,162 irreducible k-points) on 4 vCPUs (Intel Xeon), summing to 31 s.", "Together these used 4.8 vCPU-hours."]}}